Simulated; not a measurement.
{"formula": "K3NdTm2S6", "space_group": "C2/m", "property": "electric field gradients and quadrupole couplings", "method": {"name": "r²SCAN+rVV10", "program": "our DFT code", "known_error": "In our tests on 74 crystals, 83 quadrupole couplings of various elements lay typically 10% from the measured ones, and within 25% four times in five, though small ones can be far off."}, "notes": ["The gradients are for atoms at rest. Vzz is the tensor's principal value of largest size. A coupling is the size of eQVzz/h, for the isotope's tabulated quadrupole moment Q (Stone, IAEA, INDC(NDS)-0833, 2021). A site's number counts its element's sites in the structure's order.", "Any hyperfine field from the 4f moments of Nd and Tm is left out.", "The remaining notes are on the crystal's structure and ground state.", "Nd and Tm are calculated as trivalent, with their 4f electrons held in the core, so those moments and levels are left out. Their PAW files are pslibrary's, regenerated with an added f projector that was set by agreement with VASP.", "Tm's empty 4f level may really lie below the conduction band, and narrow the gap.", "The gap in r²SCAN+rVV10 is usually too narrow, unless a real 4f level lies inside it."], "values": {"sites": {"K1": {"Vzz_1e21_V_per_m2": -2.0, "asymmetry": 0.01, "Vzz_axis": "at 33° to its shortest bond (to S)", "isotope": "39K", "quadrupole_coupling_size_MHz": 2.92, "highest_NQR_line_MHz": 1.46}, "K2": {"Vzz_1e21_V_per_m2": -1.88, "asymmetry": 0.07, "Vzz_axis": "at 43° to its shortest bond (to S)", "isotope": "39K", "quadrupole_coupling_size_MHz": 2.74, "highest_NQR_line_MHz": 1.37}, "Nd": {"Vzz_1e21_V_per_m2": null}, "Tm": {"Vzz_1e21_V_per_m2": null}, "S1": {"Vzz_1e21_V_per_m2": -0.7, "asymmetry": 0.28, "isotope": "33S", "quadrupole_coupling_size_MHz": 1.18, "highest_NQR_line_MHz": 0.598}, "S2": {"Vzz_1e21_V_per_m2": -0.68, "asymmetry": 0.29, "isotope": "33S", "quadrupole_coupling_size_MHz": 1.14, "highest_NQR_line_MHz": 0.579}}}, "structure": {"cell": {"a": 6.98, "b": 12.093, "c": 7.635, "beta": 107.78}, "sites": [["K", "2a", 0, 0, 0], ["K", "4g", 0, 0.3354, 0], ["Nd", "2d", 0, 0.5, 0.5], ["Tm", "4h", 0, 0.1669, 0.5], ["S", "4i", 0.2224, 0, 0.704], ["S", "8j", 0.2411, 0.3272, 0.7045]], "relaxed_in": "r²SCAN+rVV10", "starting_structure": "a calculated one from the Alexandria database"}, "ground_state": {"method": "r²SCAN+rVV10", "program": "our DFT code", "energy_above_hull_meV_per_atom": 7, "magnetic_order_without_4f_moments": "none"}, "notes_on_the_results": {"notes": ["In 10²¹ V/m², Vzz comes out as +5.83 (asymmetry 0.01) at Nd and +3.09 (asymmetry 0.02) at Tm. That isn't given as a value, since the 4f electrons are frozen as a round shell, which leaves out their own gradient."]}, "run_times": {"this_property": ["Our DFT code, r²SCAN+rVV10 single point with electric field gradients (12 atoms, 135 k-points): 10 s on 16 vCPUs (Intel Xeon)."]}}